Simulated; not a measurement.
{"formula": "TlSbO3", "space_group": "P-31c", "property": "infrared spectrum", "method": {"name": "r²SCAN+rVV10, from the harmonic vibrations at Γ and the Born charges, with the response to a field in r²SCAN", "program": "dft", "known_error": "In our tests of r²SCAN on 200 measured infrared and Raman lines of 41 crystals, half of the frequencies were within 1.6% and nine in ten within 7%, soft ones worst, but no intensity was compared with a measurement."}, "notes": ["By symmetry, the optical modes are 4A1g + 10Eg, seen in Raman spectra alone; 5A2u + 9Eu, seen in infrared spectra alone; and 4A1u + 6A2g, seen in neither.", "Only a few kinds of bond are examined in naming a mode's motion, so it may also stretch others.", "The lines are at their harmonic, transverse frequencies. Stability away from Γ wasn't calculated. Intensities are areas, averaged over directions and for a mole of the formula as it's written. A relative one has the largest as 100, and is null where symmetry forbids the line. Brackets give the direction of the field that is absorbed. Only the main shares of the kinetic energy are given.", "The values leave out spin–orbit coupling.", "The remaining notes are on the crystal's structure and ground state.", "The gap in r²SCAN+rVV10 is typically 20 to 30% too narrow, by our tests."], "caution": "Some of these results are doubtful; see the notes after them.", "values": {"infrared_active_lines": 14, "strongest_line_cm-1": 495, "its_intensity_km_per_mol": 931, "total_intensity_km_per_mol": 3259, "highest_polar_longitudinal_frequency_cm-1": 663, "lines": [{"frequency_cm-1": 28, "symmetry": "Eg", "relative_intensity": null, "raman_active": true, "kinetic_energy": "Tl 43%, Sb 41%, O 16%"}, {"frequency_cm-1": 29, "symmetry": "A2g", "relative_intensity": null, "raman_active": false, "kinetic_energy": "Tl 58%, Sb 30%"}, {"frequency_cm-1": 48, "symmetry": "Eu (⊥ c)", "relative_intensity": 0, "raman_active": false, "kinetic_energy": "Tl 100%"}, {"frequency_cm-1": 61, "symmetry": "Eg", "relative_intensity": null, "raman_active": true, "kinetic_energy": "Tl 100%"}, {"frequency_cm-1": 73, "symmetry": "Eu (⊥ c)", "relative_intensity": 5, "raman_active": false, "kinetic_energy": "Tl 45%, Sb 39%, O 15%"}, {"frequency_cm-1": 79, "symmetry": "Eg", "relative_intensity": null, "raman_active": true, "kinetic_energy": "Tl 57%, Sb 31%"}, {"frequency_cm-1": 83, "symmetry": "A1g", "relative_intensity": null, "raman_active": true, "kinetic_energy": "Tl 100%"}, {"frequency_cm-1": 87, "symmetry": "A1u", "relative_intensity": null, "raman_active": false, "kinetic_energy": "Tl 100%"}, {"frequency_cm-1": 89, "symmetry": "A2u (∥ c)", "relative_intensity": 7, "raman_active": false, "kinetic_energy": "Tl 44%, Sb 33%, O 23%"}, {"frequency_cm-1": 113, "symmetry": "A2g", "relative_intensity": null, "raman_active": false, "kinetic_energy": "Tl 41%, Sb 38%, O 21%"}, {"frequency_cm-1": 148, "symmetry": "A2u (∥ c)", "relative_intensity": 0, "raman_active": false, "kinetic_energy": "Sb 94%"}, {"frequency_cm-1": 148, "symmetry": "A2g", "relative_intensity": null, "raman_active": false, "kinetic_energy": "Sb 95%"}, {"frequency_cm-1": 194, "symmetry": "Eu (⊥ c)", "relative_intensity": 0, "raman_active": false, "kinetic_energy": "O 97%"}, {"frequency_cm-1": 195, "symmetry": "Eg", "relative_intensity": null, "raman_active": true, "kinetic_energy": "O 97%"}, {"frequency_cm-1": 252, "symmetry": "A2g", "relative_intensity": null, "raman_active": false, "kinetic_energy": "O 89%"}, {"frequency_cm-1": 258, "symmetry": "A2u (∥ c)", "relative_intensity": 0, "raman_active": false, "kinetic_energy": "O 92%"}, {"frequency_cm-1": 269, "symmetry": "A1g", "relative_intensity": null, "raman_active": true, "kinetic_energy": "O 100%"}, {"frequency_cm-1": 275, "symmetry": "A1u", "relative_intensity": null, "raman_active": false, "kinetic_energy": "O 100%"}, {"frequency_cm-1": 299, "symmetry": "Eu (⊥ c)", "relative_intensity": 54, "raman_active": false, "kinetic_energy": "O 87%"}, {"frequency_cm-1": 299, "symmetry": "Eg", "relative_intensity": null, "raman_active": true, "kinetic_energy": "O 87%"}, {"frequency_cm-1": 310, "symmetry": "Eg", "relative_intensity": null, "raman_active": true, "kinetic_energy": "Sb 93%"}, {"frequency_cm-1": 310, "symmetry": "Eu (⊥ c)", "relative_intensity": 0, "raman_active": false, "kinetic_energy": "Sb 93%"}, {"frequency_cm-1": 495, "symmetry": "Eu (⊥ c)", "relative_intensity": 100, "raman_active": false, "kinetic_energy": "O 93%", "motion": "stretches Sb–O"}, {"frequency_cm-1": 497, "symmetry": "Eg", "relative_intensity": null, "raman_active": true, "kinetic_energy": "O 92%", "motion": "stretches Sb–O"}, {"frequency_cm-1": 500, "symmetry": "Eg", "relative_intensity": null, "raman_active": true, "kinetic_energy": "O 100%", "motion": "stretches Sb–O"}, {"frequency_cm-1": 501, "symmetry": "Eu (⊥ c)", "relative_intensity": 15, "raman_active": false, "kinetic_energy": "O 99%", "motion": "stretches Sb–O"}, {"frequency_cm-1": 544, "symmetry": "Eg", "relative_intensity": null, "raman_active": true, "kinetic_energy": "O 93%", "motion": "stretches Sb–O"}, {"frequency_cm-1": 544, "symmetry": "Eu (⊥ c)", "relative_intensity": 76, "raman_active": false, "kinetic_energy": "O 93%", "motion": "stretches Sb–O"}, {"frequency_cm-1": 562, "symmetry": "A2u (∥ c)", "relative_intensity": 90, "raman_active": false, "kinetic_energy": "O 72%, Sb 28%", "motion": "stretches Sb–O"}, {"frequency_cm-1": 602, "symmetry": "A2g", "relative_intensity": null, "raman_active": false, "kinetic_energy": "O 95%", "motion": "stretches Sb–O"}, {"frequency_cm-1": 602, "symmetry": "A2u (∥ c)", "relative_intensity": 0, "raman_active": false, "kinetic_energy": "O 95%", "motion": "stretches Sb–O"}, {"frequency_cm-1": 645, "symmetry": "Eu (⊥ c)", "relative_intensity": 0, "raman_active": false, "kinetic_energy": "O 96%", "motion": "stretches Sb–O"}, {"frequency_cm-1": 646, "symmetry": "Eg", "relative_intensity": null, "raman_active": true, "kinetic_energy": "O 96%", "motion": "stretches Sb–O"}, {"frequency_cm-1": 647, "symmetry": "A1g", "relative_intensity": null, "raman_active": true, "kinetic_energy": "O 100%", "motion": "stretches Sb–O"}, {"frequency_cm-1": 648, "symmetry": "A1u", "relative_intensity": null, "raman_active": false, "kinetic_energy": "O 100%", "motion": "stretches Sb–O"}, {"frequency_cm-1": 658, "symmetry": "A1u", "relative_intensity": null, "raman_active": false, "kinetic_energy": "O 100%", "motion": "stretches Sb–O"}, {"frequency_cm-1": 658, "symmetry": "A1g", "relative_intensity": null, "raman_active": true, "kinetic_energy": "O 100%", "motion": "stretches Sb–O"}, {"frequency_cm-1": 663, "symmetry": "A2g", "relative_intensity": null, "raman_active": false, "kinetic_energy": "O 78%, Sb 22%", "motion": "stretches Sb–O"}]}, "structure": {"cell": {"a": 5.322, "c": 14.044}, "sites": [["Tl", "4f", "1/3", "2/3", 0.5628], ["Sb", "2a", 0, 0, 0.25], ["Sb", "2c", "1/3", "2/3", 0.25], ["O", "12i", 0.0477, 0.3333, 0.1711]], "relaxed_in": "r²SCAN+rVV10", "starting_structure": "a calculated one from the Open Quantum Materials Database"}, "ground_state": {"method": "r²SCAN+rVV10", "program": "dft", "energy_above_hull_meV_per_atom": 0, "magnetic_order": "none"}, "notes_on_the_results": {"notes": ["The second strongest line, at 562 cm⁻¹, is 90% as strong as the strongest, so a small error could make them change places.", "The Born charges, as means over directions and each element's atoms, are 1.82 for Tl, 4.53 for Sb and −2.12 for O. A line's dipole needn't follow from the mean Born charges, since their principal values run from 3.48 to 5.18 for Sb and from −2.76 to −1.20 for O."]}, "run_times": {"this_property": ["r²SCAN+rVV10 finite-difference Γ-point phonons with their ground state (20 atoms, 50 k-points): 2.0 min on 16 vCPUs (Intel Xeon).", "r²SCAN DFPT permittivity and Born charges with their ground state (20 atoms, 50 k-points, further k-points of its own for the field's response): 35 s on 16 vCPUs (Intel Xeon).", "Together these used 41 vCPU-minutes."]}}